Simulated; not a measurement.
{"formula": "Ca3ScPt4", "space_group": "P4/mmm", "property": "relaxed structure and formation energy", "method": {"name": "r²SCAN", "program": "our DFT code", "known_error": "On alloys and other crystals with few anions or none in our tests, it missed measured formation enthalpies by 0.05 eV per atom and volumes by 1.5% on average. Its competing phases and elements may have used any of our builds. Put on one zero, their energies agreed within 0.13 meV per atom in nine of ten, but about one magnetic run in fifty ended in another state."}, "notes": ["A learned potential took the relaxation's first steps, and DFT finished it. No distortion of lower symmetry was looked for, except any that an order of spins or orbitals brings, so the crystal may be unstable against one.", "The values with spin–orbit coupling rest on a further run, with no atom moved. All the others leave it out. In our tests on six compounds, our DFT code and VASP differed by 0.01 eV per atom on average in the coupling's effect on the formation energy.", "The hull is built from a list of measured and predicted phases of these elements, in the same method. Most of those were relaxed by a learned potential and then loosely by DFT, which in a few left the potential's cell as it was.", "In our tests the cohesive energies of 22 transition metals missed by 0.4 eV per atom on average, and a compound carries its elements' errors in proportion.", "The states at the Fermi level are averaged over about 0.1 eV.", "A label such as Ca1 counts that element's sites, in the structure's order.", "The formation energy is relative to fcc Ca, hcp Sc (ferromagnetic in r²SCAN, unlike the real metal; the moments lower that metal by about 40 meV per Sc atom) and fcc Pt.", "Our list of phases has no other structure of this formula, so none was compared."], "values": {"formation_energy_eV_per_atom": -1.035, "energy_above_hull_meV_per_atom": 28, "cohesive_energy_eV_per_atom": 5.16, "band_gap_eV": 0.0, "states_at_fermi_level_per_eV_per_atom": 0.38, "unenhanced_sommerfeld_coefficient_mJ_per_K2_per_mol_of_atoms": 0.88, "density_g_per_cm3": 9.8, "volume_Å3_per_atom": 20.03, "magnetic_order": "none", "formation_energy_with_spin_orbit_eV_per_atom": -0.979, "band_gap_with_spin_orbit_eV": 0.0, "states_at_fermi_level_with_spin_orbit_per_eV_per_atom": 0.41, "dimensions_of_bonding": 3, "is_polar": false, "nearest_neighbours_Å": {"Sc–Pt": 2.81, "Ca–Pt": 2.96}, "neighbours": {"Ca1": "8 Pt at 2.99 Å and 4 Ca at 3.37 Å", "Ca2": "8 Pt (4 at 2.96 and 4 at 3.11 Å), 4 Ca at 3.37 Å and 1 Sc at 3.48 Å", "Sc": "8 Pt at 2.81 Å, 4 Sc at 3.37 Å and 2 Ca at 3.48 Å", "Pt1": "8 Ca (4 at 2.96 and 4 at 2.99 Å) and 4 Pt at 3.37 Å", "Pt2": "4 Sc at 2.81 Å, 5 Pt (1 at 2.97 and 4 at 3.37 Å) and 4 Ca at 3.11 Å"}, "lowest_mixture_of_other_formulas": [{"formula": "CaPt", "space_group": "P6_3/mmc", "share_of_atoms": 0.5, "formation_energy_eV_per_atom": -0.971, "structure_is_by_analogy": true}, {"formula": "CaScPt2", "space_group": "P4/mmm", "share_of_atoms": 0.5, "formation_energy_eV_per_atom": -1.155, "structure_is_from": "Alexandria"}], "energy_above_that_mixture_meV_per_atom": 28}, "structure": {"cell": {"a": 3.375, "c": 14.067}, "sites": [["Ca", "1a", 0, 0, 0], ["Ca", "2g", 0, 0, 0.2528], ["Sc", "1b", 0, 0, 0.5], ["Pt", "2h", 0.5, 0.5, 0.128], ["Pt", "2h", 0.5, 0.5, 0.3946]], "relaxed_in": "r²SCAN", "before_relaxation": {"source": "a calculated one from the Alexandria database", "space_group": "P4/mmm", "cell": {"a": 3.407, "c": 14.095}, "sites": [["Ca", "1a", 0, 0, 0], ["Ca", "2g", 0, 0, 0.2533], ["Sc", "1b", 0, 0, 0.5], ["Pt", "2h", 0.5, 0.5, 0.128], ["Pt", "2h", 0.5, 0.5, 0.3939]]}}, "notes_on_the_results": {"notes": ["No lower state came from starting with parallel spins."]}, "run_times": {"relaxation_and_ground_state": ["The learned potential PET-MAD, first guess at the structure, which DFT may not use (8 atoms): 10 s on 4 vCPUs (Intel Xeon).", "Our DFT code, r²SCAN single point, 5 runs (8 atoms): from 8 s (256 k-points, light settings) to 14 s (256 k-points, spin-polarised, light settings) on 4 vCPUs (AMD EPYC), summing to 60 s.", "Our DFT code, r²SCAN relaxation (8 atoms, 256 k-points, 4 steps): 15 s on 4 vCPUs (AMD EPYC).", "Our DFT code, r²SCAN relaxation (8 atoms, 576 k-points, 4 steps): 11 s on 16 vCPUs (AMD EPYC).", "Our DFT code, r²SCAN single point with band energies (8 atoms, 256 k-points, bands at 162 k-points): 9 s on 16 vCPUs (AMD EPYC).", "Our DFT code, r²SCAN single point with density of states (8 atoms, 144 k-points, 1,152-point k-mesh for the density of states): 18 s on 4 vCPUs (AMD EPYC).", "Our DFT code, r²SCAN+SOC single point with density of states (8 atoms, 144 k-points, 1,152-point k-mesh for the density of states): 21 s on 16 vCPUs (AMD EPYC).", "Together these used 18 vCPU-minutes."]}}